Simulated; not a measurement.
{"formula": "ZnNi4O8", "space_group": "R-3m", "property": "a calculation that gave no result", "of": {"calculation": "the phonons' Boltzmann equation", "settings": {"functional": "r2SCAN+U", "temperature": 300, "grain": 100}}, "method": {"name": "the phonons' Boltzmann equation, for the crystal as relaxed in r²SCAN+U (U = 2.4 eV on Ni)", "program": "dft"}, "notes": ["Those differ slightly, which adds to the error of any difference between the runs, and can by itself fail a check.", "The remaining notes are on the crystal's structure and ground state.", "In our tests on oxides of divalent Mn or Ni, the gap in r²SCAN with a U was mostly too narrow, by up to 1.8 eV.", "r²SCAN+U can choose the wrong magnetic order, or give one to a crystal that really has none."], "structure": {"cell": {"a": 5.654, "c": 14.815}, "sites": [["Zn", "3a", 0, 0, 0], ["Ni", "3b", 0, 0, 0.5], ["Ni", "9d", 0.5, 0, 0.5], ["O", "6c", 0, 0, 0.2305], ["O", "18h", 0.1539, 0.8461, 0.099]], "relaxed_in": "r²SCAN+U (U = 2.4 eV on Ni)", "starting_structure": "a calculated one from the Alexandria database"}, "ground_state": {"method": "r²SCAN+U", "program": "dft", "energy_above_hull_meV_per_atom": 89, "magnetic_order": "antiferromagnetic"}, "notes_on_the_results": {"notes": ["The conductivity isn't settled, since in 7 of the 23 pairs of displaced supercells the electrons settled with other magnetic moments than the crystal's at rest."]}, "run_times": {"this_calculation": ["Drawing of randomly displaced supercells: 2 s on 4 vCPUs (AMD EPYC).", "r²SCAN+U single point, 47 runs (spin-polarised): from 1.7 min (78 atoms, 18 k-points) to 34 min (130 atoms, 20 k-points) on 16 vCPUs, summing to 6.6 h.", "r²SCAN+U single point, 2 runs (130 atoms, spin-polarised): 20 min (20 k-points) and 23 min (36 k-points) on 32 vCPUs (AMD EPYC).", "r²SCAN+U single point (130 atoms, 15 k-points, spin-polarised): 47 min on 16 vCPUs (AMD EPYC).", "Together these used 141 vCPU-hours."]}}